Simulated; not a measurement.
{"formula": "RbAgBe2F6", "space_group": "C2/c", "property": "effective masses", "method": {"name": "r²SCAN without spin–orbit coupling or phonons, as the bare bands' conductivity masses, averaged over each edge's carriers at 300 K", "program": "The DFT code and BoltzTraP2 26.3.1", "known_error": "We have no test on bands as narrow as its holes', whose masses depend strongly on the functional, and whose real carriers often hop as small polarons, while in our tests the electrons' masses of 12 semiconductors were 8% off HSE06's."}, "notes": ["A carrier's mass is the harmonic mean over directions.", "The distance to the next band is the least at one k-point, among the states within 0.1 eV of the edge.", "Values are capped at 50 mₑ. A heavier mass is only rough, and the interpolation's noise can make it far too light.", "Coordinates of k are in the reciprocal axes of the conventional cell.", "The remaining notes are on the crystal's structure and ground state.", "r²SCAN puts Cu's and Ag's filled d levels too high, so such a compound's gap is typically 1 to 2 eV too narrow, and can close."], "values": {"electron_mass_mₑ": 0.83, "electron_masses_by_direction_mₑ": {"normal to the ab plane": 0.71, "along b": 0.88, "along a": 0.93}, "electron_density_of_states_mass_mₑ": 0.81, "effective_density_of_conduction_states_at_300_K_per_cm3": 1.8e+19, "conduction_bottom_at": "Γ", "distance_to_the_next_conduction_band_eV": 2.12, "hole_mass_mₑ": 11, "hole_masses_by_direction_mₑ": {"along b": 8.0, "along a": 8.1, "normal to the ab plane": "over 50"}, "hole_density_of_states_mass_mₑ": 12, "effective_density_of_valence_states_at_300_K_per_cm3": 9.8e+20, "valence_top_at": "zone-boundary point k = (0, 1, 0)", "distance_to_the_next_valence_band_eV": 0.0}, "structure": {"cell": {"a": 10.26, "b": 10.534, "c": 5.03, "beta": 94.84}, "sites": [["Rb", "4e", 0, 0.1857, 0.25], ["Ag", "4e", 0, 0.6033, 0.25], ["Be", "8f", 0.2188, 0.0818, 0.7812], ["F", "8f", 0.1329, 0.4134, 0.1953], ["F", "8f", 0.148, 0.2076, 0.7588], ["F", "8f", 0.17, 0.0034, 0.0268]], "relaxed_in": "r²SCAN", "starting_structure": "a calculated one from the Alexandria database"}, "ground_state": {"method": "r²SCAN", "program": "dft", "energy_above_hull_meV_per_atom": 13, "magnetic_order": "none"}, "notes_on_the_results": {"notes": ["Holes, whose edge lies at the zone-boundary point k = (0, 1, 0): 8.04 mₑ along b, 8.13 along a and 53 normal to the ab plane, with a harmonic mean of 11.3. Their density-of-states mass, with all bands and valleys, is 11.5 mₑ. At the edge's own wavevector, the next band lies 0.08 eV lower. Among the states within 0.1 eV of the edge, that vertical distance falls to zero."]}, "run_times": {"this_property": ["r²SCAN single point with band energies, 5 runs (20 atoms, 30 k-points): from 11 s (bands at 60 k-points) to 41 s (bands at 300 k-points) on 16 vCPUs (Intel Xeon), summing to 2.0 min.", "BoltzTraP2, band interpolation and Boltzmann transport (20 atoms, 5 bands, 468 irreducible k-points): 5 s on 4 vCPUs (AMD EPYC).", "Together these used 33 vCPU-minutes."]}}